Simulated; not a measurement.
{"layers_of": "O", "formula": "O", "series": "Only the coverage changes.", "face": "θ-CuAl₂(101)", "about": "Part of a network of reactions for the thermal atomic layer deposition of CuAl2 on itself. The slab was cut from the crystal at rev-vdW-DF2's lattice (a = 6.044, c = 4.870 Å), and is 6.3 Å thick, with its lowest 42% of atoms held and Al and Cu outermost. In rev-vdW-DF2 its surface energy is 20% above that of the lowest face that was tried, (001), at chemical potentials midway between those of the film's equilibria with its two neighbouring solids. In rev-vdW-DF2's tests of this slab with Cl, CO and an adatom, a finer k-mesh than the energies' moved an energy of adsorption by up to 0.03 eV (2.5%), a wider cell (where the site was the same) by 0.01 eV (1.1%), and more held layers by 0.11 eV (10.4%), where the percentages are of those energies' mean size. By rev-vdW-DF2's static energies this ending would take up more Al even at the film's Al-poor limit, so a lone fragment here binds to a face that would probably be partly covered. The film is taken to be this form of the crystal, though it may grow in another, or be amorphous.", "method": "Plane-wave PAW DFT in our DFT code. rev-vdW-DF2 made the structures and vibrations, from starts that learned potentials proposed, and r²SCAN+rVV10, optB88-vdW and RPBE are single points on those structures. optB88-vdW is close kin to rev-vdW-DF2, so their agreement shows little. RPBE has no dispersion, so it binds large fragments too weakly, to the slab and to each other. A star marks what is adsorbed. Energies are electronic, with no zero-point energy unless they say so. PET-MAD ran with D3 dispersion. The slab is Al48Cu24, with its lowest 30 atoms held, in a cell of 1.41 nm² by 20 Å, with a dipole correction. Its k-mesh is 2×2 shifted for structures and 3×3 shifted for energies, which are extrapolated from a Gaussian smearing of 0.2 eV. Each energy had a search for lower electronic states. rev-vdW-DF2's also tested for a magnet, and the other methods have spin only where it found one. Each layer is the lowest that was found with every copy whole and touching the slab, and with no atom of the slab over about 1.8 Å from its site. It has to repeat with the cell, so an order that doesn't fit is missed. Copies may not come within bonding distance, of about 1.25 single bonds, except by metal, Si or B atoms, or as bare P. Nothing here tests a layer against breaking up, or against a compound of the film.", "known_errors": ["Against 9 binding energies of H, O and small molecules on Ru, Rh and Ir, derived from measurements, the mean absolute error was 0.33 eV (29% of the mean size) in rev-vdW-DF2, 0.49 (43%) in r²SCAN+rVV10, 0.33 (29%) in optB88-vdW and 0.29 (25%) in RPBE. In rev-vdW-DF2, all of them were too strong. RPBE's error is mostly that of NH₃ and two alkanes, which it binds too weakly or not at all. In rev-vdW-DF2, 7 differences between them of over 0.2 eV (0.61 on average) were 25% off, and 100% had the right sign. So rev-vdW-DF2 missed our pass mark (0.2 eV and 25%, with differences under 50% off and 85% right in sign). Trends between faces are barely tested. No measured case had a halogen, a precursor or a large ligand, or was on Mo or a compound.", "Against the 7 densest layers seen in vacuum on Ru and Rh, the mean absolute error was 0.10 of a layer (17% of the mean size) in rev-vdW-DF2, 0.14 (23%) in r²SCAN+rVV10, 0.10 (17%) in optB88-vdW and 0.08 (14%) in RPBE. Ours end where one more molecule binds by under 30 kT, partly at assumed temperatures, and Cl's and Br's were 56% and 31% too dense in rev-vdW-DF2, though slow sticking may limit the measured ones. Against 2 measured falls of binding with coverage on Ru, the mean absolute error was 0.18 eV (41% of the mean size) in rev-vdW-DF2, 0.15 (34%) in r²SCAN+rVV10, 0.18 (40%) in optB88-vdW and 0.07 (16%) in RPBE. So rev-vdW-DF2 met our pass mark (20% in the layers, and 0.2 eV and 50% in the falls). No measured case was of a large ligand, or on Mo or a compound.", "For 42 random fragments and faces, a search twice as long from another seed differed by 0.010 eV a copy on average over 216 counts (4% of their mean change with coverage), and 0.24 at worst, where no atom of the slab had moved by over 0.8 Å. Where one had, it was 0.037 eV a copy on average over 69 counts (11% of their mean change with coverage), and 0.23 at worst.", "In 54 random cases with no spin in the narrower cells, VASP's r²SCAN+rVV10 gave the changes in a copy's mean energy with coverage within 0.011 eV of this program's on average (2.4% of their mean size), and 0.05 eV at worst."], "search": "At each count the learned potential PET-MAD began 64 to 128 relaxations, of ordered and random arrangements and of changes to the lowest. Another learned potential also ranked the lowest, with short anneals. DFT relaxed up to 4 of each count, and a lower one may exist.", "reaction": "½ O2(g) → O*", "how_to_read": "A further copy's energy is the mean for those added since the row before. Structures have z from the clean slab's highest atom. Only the last listed copy vibrates, with everything else still, and it needn't be a typical one.", "clean_face_in_rev-vdW-DF2": {"sides_Å": [[12.09, 0.0], [-3.02, 11.64]], "repeats_of_its_smallest_cell": 6, "work_function_eV": 4.6, "highest_atoms_Å": "Cu -0.02 5.92 -2.20; Cu 6.03 5.92 -2.20; Cu 3.01 2.04 -2.20; Cu 9.05 2.04 -2.20; Cu 9.05 9.81 -2.20; Cu 3.01 9.81 -2.20; Al 10.03 4.37 -1.84; Al 3.99 4.37 -1.84; Al 0.96 0.49 -1.84; Al 7.01 0.49 -1.84; Al 7.01 8.26 -1.84; Al 0.96 8.26 -1.84; Al 2.02 5.88 -0.70; Al 8.06 5.88 -0.70; Al 5.04 2.00 -0.70; Al 11.09 1.99 -0.70; Al -1.00 9.76 -0.70; Al 5.04 9.76 -0.70; Cu 0.02 4.31 -0.32; Cu 6.06 4.31 -0.31; Cu 3.04 0.43 -0.31; Cu 9.08 0.42 -0.32; Cu 9.08 8.19 -0.32; Cu 3.04 8.19 -0.32; Al 4.68 6.40 0.00; Al -1.36 6.40 0.00; Al 7.71 2.52 0.00; Al 1.66 2.52 0.00; Al 1.66 10.29 0.00; Al 7.71 10.28 0.00"}, "layers": [{"copies": 1, "per_nm²": 0.7, "each_further_copy_eV": {"rev-vdW-DF2": -4.08, "r²SCAN+rVV10": -4.21, "optB88-vdW": -4.27, "RPBE": -3.4, "range": "0.87 eV, 22% of their mean size (0.19 eV without RPBE)", "signs": "agree"}, "in_rev-vdW-DF2": {"copies_by_their_bonds": {"O to 3 Al": 1}, "bonds_to_the_slab_Å": {"O–Al": "1.80 to 1.89"}, "mean_bader_charge_e": -1.79, "work_function_eV": 4.58, "largest_move_of_a_slab_atom_Å": 0.42, "the_last_copy's_wavenumbers_cm-1": "311 397 569", "structure_Å": "O 3.27 5.05 -0.36"}}, {"copies": 3, "per_nm²": 2.1, "each_further_copy_eV": {"rev-vdW-DF2": -4.2, "r²SCAN+rVV10": -4.33, "optB88-vdW": -4.37, "RPBE": -3.66, "range": "0.71 eV, 17% of their mean size (0.17 eV without RPBE)", "signs": "agree"}, "mean_of_all_copies_eV": {"rev-vdW-DF2": -4.16, "r²SCAN+rVV10": -4.29, "optB88-vdW": -4.33, "RPBE": -3.57}, "in_rev-vdW-DF2": {"copies_by_their_bonds": {"O to 3 Al": 2, "O to 2 Al and 1 Cu": 1}, "bonds_to_the_slab_Å": {"O–Al": "1.79 to 1.91", "O–Cu": "2.13"}, "to_the_nearest_other_copy_Å": "3.03 to 3.16", "mean_bader_charge_e": -1.72, "work_function_eV": 4.63, "largest_move_of_a_slab_atom_Å": 0.76, "the_last_copy_is_bonded": "O to 3 Al", "the_last_copy's_wavenumbers_cm-1": "308 372 560", "structure_Å": "O 6.46 1.22 -0.28; O 9.20 1.99 0.77; O 0.00 1.24 -0.26"}}, {"copies": 6, "per_nm²": 4.3, "each_further_copy_eV": {"rev-vdW-DF2": -4.04, "r²SCAN+rVV10": -4.16, "optB88-vdW": -4.22, "RPBE": -3.43, "range": "0.79 eV, 20% of their mean size (0.18 eV without RPBE)", "signs": "agree"}, "mean_of_all_copies_eV": {"rev-vdW-DF2": -4.1, "r²SCAN+rVV10": -4.23, "optB88-vdW": -4.28, "RPBE": -3.5}, "in_rev-vdW-DF2": {"copies_by_their_bonds": {"O to 3 Al": 4, "O to 2 Al and 1 Cu": 2}, "bonds_to_the_slab_Å": {"O–Al": "1.78 to 1.91", "O–Cu": "2.11 to 2.14"}, "to_the_nearest_other_copy_Å": "3.01 to 3.18", "mean_bader_charge_e": -1.71, "work_function_eV": 4.64, "largest_move_of_a_slab_atom_Å": 0.76, "the_last_copy_is_bonded": "O to 3 Al", "the_last_copy's_wavenumbers_cm-1": "310 423 515", "structure_Å": "O 3.03 5.13 -0.29; O 0.15 5.92 0.79; O 6.47 1.21 -0.29; O 9.20 1.93 0.75; O -0.04 1.01 -0.30; O 9.49 5.09 -0.33"}}, {"copies": 9, "per_nm²": 6.4, "mean_of_all_copies_eV": {"rev-vdW-DF2": -4.07, "r²SCAN+rVV10": -4.23, "optB88-vdW": -4.24, "RPBE": -3.51}, "in_rev-vdW-DF2": {"copies_by_their_bonds": {"O to 2 Al and 1 Cu": 4, "O to 3 Al": 4, "O to 2 Al": 1}, "bonds_to_the_slab_Å": {"O–Al": "1.72 to 1.91", "O–Cu": "2.07 to 2.21"}, "to_the_nearest_other_copy_Å": "2.83 to 3.22", "mean_bader_charge_e": -1.68, "work_function_eV": 4.66, "largest_move_of_a_slab_atom_Å": 1.66, "the_last_copy_is_bonded": "O to 3 Al", "the_last_copy's_wavenumbers_cm-1": "333 404 557", "structure_Å": "O 9.03 6.42 0.76; O 5.89 6.28 1.20; O 7.42 3.94 0.77; O 3.13 5.25 -0.09; O 0.13 5.97 0.90; O 6.50 1.30 -0.22; O 9.37 1.76 0.89; O 0.01 1.02 -0.34; O 6.41 8.60 -0.51"}}, {"copies": 12, "per_nm²": 8.5, "mean_of_all_copies_eV": {"rev-vdW-DF2": -4.23, "r²SCAN+rVV10": -4.38, "optB88-vdW": -4.41, "RPBE": -3.67}, "in_rev-vdW-DF2": {"copies_by_their_bonds": {"O to 3 Al": 6, "O to 2 Al and 1 Cu": 5, "O to 2 Al": 1}, "bonds_to_the_slab_Å": {"O–Al": "1.76 to 1.90", "O–Cu": "2.01 to 2.20"}, "to_the_nearest_other_copy_Å": "2.74 to 2.99", "copies_under_a_slab_atom": 3, "mean_bader_charge_e": -1.68, "work_function_eV": 4.57, "largest_move_of_a_slab_atom_Å": 1.51, "the_last_copy_is_bonded": "O to 2 Al", "the_last_copy's_wavenumbers_cm-1": "238 364 657", "structure_Å": "O 3.08 4.68 -0.20; O 0.74 5.95 0.96; O 6.66 2.87 0.76; O 9.62 1.95 0.94; O 12.01 0.75 -0.20; O 8.96 4.52 -0.18; O 8.61 7.00 -1.42; O 9.88 6.99 1.00; O 6.82 6.19 0.76; O 6.40 8.58 -0.53; O -0.07 8.42 -0.38; O 3.70 2.10 0.89"}}, {"copies": 15, "per_nm²": 10.7, "mean_of_all_copies_eV": {"rev-vdW-DF2": -4.25, "r²SCAN+rVV10": -4.44, "optB88-vdW": -4.42, "RPBE": -3.72}, "in_rev-vdW-DF2": {"copies_by_their_bonds": {"O to 2 Al and 1 Cu": 6, "O to 3 Al": 5, "O to 2 Al": 4}, "bonds_to_the_slab_Å": {"O–Al": "1.72 to 1.90", "O–Cu": "1.98 to 2.17"}, "to_the_nearest_other_copy_Å": "2.76 to 2.98", "copies_under_a_slab_atom": 4, "mean_bader_charge_e": -1.65, "work_function_eV": 4.71, "largest_move_of_a_slab_atom_Å": 1.3, "the_last_copy_is_bonded": "O to 2 Al and 1 Cu", "the_last_copy's_wavenumbers_cm-1": "356 396 600", "structure_Å": "O 3.05 4.45 -0.15; O 0.85 3.03 0.90; O -0.05 0.72 -0.32; O 3.78 10.08 0.95; O 3.96 6.91 0.93; O 6.95 6.10 1.08; O 0.93 6.14 1.07; O -2.20 9.93 0.92; O 0.05 8.61 -0.20; O 9.86 2.20 1.02; O 8.99 4.58 -0.29; O 6.91 10.80 0.91; O 5.97 8.49 -0.29; O 10.03 6.90 0.91; O 6.81 2.78 0.53"}}, {"copies": 18, "per_nm²": 12.8, "mean_of_all_copies_eV": {"rev-vdW-DF2": -4.31, "r²SCAN+rVV10": -4.5, "optB88-vdW": -4.48, "RPBE": -3.78}, "in_rev-vdW-DF2": {"copies_by_their_bonds": {"O to 3 Al": 6, "O to 2 Al and 1 Cu": 6, "O to 2 Al": 6}, "bonds_to_the_slab_Å": {"O–Al": "1.70 to 1.87", "O–Cu": "2.07"}, "to_the_nearest_other_copy_Å": "2.78 to 2.86", "copies_under_a_slab_atom": 6, "mean_bader_charge_e": -1.66, "work_function_eV": 4.84, "largest_move_of_a_slab_atom_Å": 1.45, "the_last_copy_is_bonded": "O to 2 Al and 1 Cu", "the_last_copy's_wavenumbers_cm-1": "302 388 725", "structure_Å": "O 0.07 0.72 -0.25; O 7.15 10.83 0.92; O 7.15 3.07 0.92; O 1.11 3.07 0.92; O 6.12 0.72 -0.25; O 1.09 6.26 1.22; O 4.12 10.14 1.22; O -1.93 10.14 1.22; O 6.12 8.48 -0.25; O 3.10 4.60 -0.25; O 4.12 2.38 1.22; O 0.07 8.48 -0.25; O 4.13 6.95 0.92; O 9.14 4.60 -0.25; O 10.16 2.38 1.22; O 1.11 10.83 0.92; O 7.14 6.26 1.22; O 10.17 6.95 0.92"}}, {"copies": 19, "per_nm²": 13.5, "mean_of_all_copies_eV": {"rev-vdW-DF2": -4.3, "r²SCAN+rVV10": -4.5, "optB88-vdW": -4.48, "RPBE": -3.75}, "in_rev-vdW-DF2": {"copies_by_their_bonds": {"O to 3 Al": 7, "O to 2 Al and 1 Cu": 7, "O to 2 Al": 5}, "bonds_to_the_slab_Å": {"O–Al": "1.70 to 1.88", "O–Cu": "1.96 to 2.12"}, "to_the_nearest_other_copy_Å": "2.64 to 2.87", "copies_under_a_slab_atom": 7, "mean_bader_charge_e": -1.66, "work_function_eV": 4.79, "largest_move_of_a_slab_atom_Å": 1.56, "the_last_copy_is_bonded": "O to 3 Al", "the_last_copy's_wavenumbers_cm-1": "217 488 564", "structure_Å": "O 0.05 0.84 -0.27; O 7.16 10.86 0.91; O 7.21 3.13 0.99; O 1.15 3.10 1.01; O 6.19 0.77 -0.19; O 1.14 6.16 1.25; O 4.10 10.12 1.19; O -1.88 10.03 0.49; O 6.12 8.48 -0.21; O 3.15 4.62 -0.23; O 4.18 2.42 1.30; O 0.31 8.30 -0.34; O 4.18 6.94 1.00; O 9.15 4.64 -0.24; O 10.20 2.48 1.33; O 1.05 10.81 0.57; O 7.21 6.31 1.29; O 10.23 6.97 0.95; O 2.83 -1.38 -2.04"}}, {"copies": 21, "per_nm²": 14.9, "mean_of_all_copies_eV": {"rev-vdW-DF2": -4.27, "r²SCAN+rVV10": -4.47, "optB88-vdW": -4.44, "RPBE": -3.7}, "in_rev-vdW-DF2": {"copies_by_their_bonds": {"O to 2 Al and 1 Cu": 9, "O to 3 Al": 6, "O to 2 Al": 3, "O to 4 Al": 3}, "bonds_to_the_slab_Å": {"O–Al": "1.69 to 2.00", "O–Cu": "1.97 to 2.14"}, "to_the_nearest_other_copy_Å": "2.50 to 2.77", "copies_under_a_slab_atom": 9, "mean_bader_charge_e": -1.67, "work_function_eV": 4.74, "largest_move_of_a_slab_atom_Å": 1.68, "the_last_copy_is_bonded": "O to 2 Al and 1 Cu", "the_last_copy's_wavenumbers_cm-1": "278 391 724", "structure_Å": "O 7.23 10.92 0.97; O 4.19 10.17 1.42; O 4.21 7.04 0.97; O 9.07 6.21 -1.96; O 10.24 7.06 0.71; O 6.45 0.66 -0.15; O -1.74 10.28 0.77; O 0.04 0.90 -0.25; O 3.06 4.78 -0.25; O 9.47 4.54 -0.15; O 10.24 2.40 1.42; O 1.18 10.94 0.71; O 7.22 3.17 0.71; O 0.40 8.42 -0.15; O 1.17 6.29 1.42; O 6.05 2.33 -1.96; O 0.00 10.09 -1.96; O 4.31 2.52 0.77; O 1.19 3.16 0.97; O 6.08 8.66 -0.25; O 7.33 6.40 0.77"}}], "denser_layers": "With 22 copies PET-MAD's relaxations left no such layer: one of the slab's atoms left its site (20 starts); two copies came within bonding distance (12 starts). DFT didn't try that count. So the last row is where the search ended, and a real layer may saturate before or after it.", "unevenness": "In rev-vdW-DF2 these counts lie above patches of a thinner and a denser layer: 3 (0.43 eV a cell), 6 (1.22 eV a cell), 9 (2.14 eV a cell), 12 (0.95 eV a cell), 15 (0.82 eV a cell). Either the copies gather into islands, or the denser layer rebuilds the face, or the cell or the search missed a lower arrangement.", "lower_structures": ["In rev-vdW-DF2, with 21 in the cell, a start in which one of the slab's atoms left its site ended 0.33 eV a cell lower, so that layer is at best metastable."], "whether_the_methods_agree_on_further_copies": {"margin_eV": 0.05, "on_each_member's_sign": {"agree": 3, "disagree": 0}, "on_each_pair's_order": {"agree": 2, "disagree": 0, "too_close_to_tell": 1}}, "doubts": ["Some of these results are doubtful; see the notes after them."], "notes_on_the_results": {"doubts": ["With 9, 12, 15, 18, 19, 21 in the cell, atoms of the slab move by up to 1.7 Å, which the listed structures don't show. So those energies include a lifting of atoms or a rebuilding of the face, which wasn't searched for itself. They can lie several eV a cell above the lowest, so no further copy's energy is listed between such a row and the next.", "With 18, 19, 21 in the cell, the slab's top atoms have slid sideways together, by up to 0.8 Å. Whether a thicker slab would do so wasn't tested."]}, "run_times": ["a search for a fragment's layers with the learned potential PET-MAD (96 atoms): 1,978 s on 16 vCPUs (Intel Xeon).", "anneals by molecular dynamics, and relaxations with a learned potential, and not DFT, 9 runs (73 to 93 atoms): 83 to 171 s each on one shared H100.", "relaxations with a learned potential, and not DFT, 9 runs (73 to 93 atoms): 1 to 5 s each on one shared H100.", "rev-vdW-DF2 relaxation of a slab in our DFT code, 34 runs (72 to 93 atoms): 37 to 296 s each on 16 vCPUs (AMD EPYC, Intel Xeon).", "rev-vdW-DF2 single point on a slab in our DFT code, with a search for lower electronic states, 11 runs (72 to 93 atoms): 13 to 552 s each on 16 vCPUs (AMD EPYC, Intel Xeon).", "r²SCAN+rVV10 single point on a slab in our DFT code, with a search for lower electronic states, 10 runs (72 to 93 atoms): 95 to 360 s each on 16 vCPUs (AMD EPYC, Intel Xeon).", "optB88-vdW single point on a slab in our DFT code, with a search for lower electronic states, 10 runs (72 to 93 atoms): 32 to 46 s each on 16 vCPUs (AMD EPYC, Intel Xeon).", "RPBE single point on a slab in our DFT code, with a search for lower electronic states, 10 runs (72 to 93 atoms): 24 to 74 s each on 16 vCPUs (AMD EPYC, Intel Xeon).", "rev-vdW-DF2 force constants of an adsorbate by finite differences in our DFT code, 9 runs (73 to 93 atoms): 79 to 438 s each on 16 vCPUs (AMD EPYC, Intel Xeon)."]}